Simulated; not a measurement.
{"formula": "Rb2In2B2P4O16(OH)2", "space_group": "P-1", "property": "orbital make-up of the electronic states", "method": {"name": "r²SCAN, with Löwdin's projections of the states", "program": "our DFT code", "known_error": "In our tests on 61 crystals, our DFT code and VASP agreed within 0.05 eV on a centre and 1 point on a share nine times in ten, but another choice of orbitals often changes a share by 10 to 60% of itself, and typically moves a centre by 0.1 eV, or by 0.3 for an early metal's d and 0.7 for a metal's p."}, "notes": ["Our DFT code projects the states on free atoms' orbitals, made orthogonal by Löwdin's method, and our own script averages over energy, so counts and shares are approximate.", "A shell's centre is the mean energy of the middle 80% of its filled states, over all its element's atoms, and its marks are the means around their 10% and 90% points. Its count includes its share of the bonds, so a formally empty shell has one too.", "What a shell has below the lowest energy that is counted, as in the 2s bands of N, O and F, is left out, so its count can be short.", "Energies are from the valence-band top, and states are counted down to −12 eV, or −17 for Rb 4p and In 5s. A shell may have gaps between its marks, so its centre is a mean and needn't be a level. Weight in a distant band can pull a mark far out, and the centre too.", "The shares of the highest filled and the lowest empty state are means over any states that are degenerate with them. Those within 0.3 eV can differ, since a flatter band nearby can outweigh that state.", "These states are calculated without spin–orbit coupling, which would split In 5p and Rb 4p.", "The remaining notes are on the crystal's structure and ground state.", "The gap in r²SCAN is typically 20 to 30% too narrow, by our tests."], "caution": "Some of these results are doubtful; see the notes after them.", "values": {"filled_shells": {"Rb 4p": {"electrons_per_atom": 6.0, "centre_eV": -7.93, "lower_mark_eV": -8.1, "upper_mark_eV": -7.4}, "In 5s": {"electrons_per_atom": 0.5, "centre_eV": -6.17, "lower_mark_eV": -8.2, "upper_mark_eV": -2.5}, "In 5p": {"electrons_per_atom": 0.8, "centre_eV": -4.46, "lower_mark_eV": -7.0, "upper_mark_eV": -1.9}, "H 1s": {"electrons_per_atom": 0.3, "centre_eV": -6.48, "lower_mark_eV": -7.9, "upper_mark_eV": -3.4}, "B 2p": {"electrons_per_atom": 1.1, "centre_eV": -6.44, "lower_mark_eV": -8.7, "upper_mark_eV": -3.1}, "P 3p": {"electrons_per_atom": 1.1, "centre_eV": -5.02, "lower_mark_eV": -7.9, "upper_mark_eV": -2.4}, "O 2p": {"electrons_per_atom": 5.0, "centre_eV": -2.74, "lower_mark_eV": -7.0, "upper_mark_eV": -0.4}}, "shares_within_0.3_eV_of_the_valence_band_top_percent": {"O 2p": 98, "the rest": 2}, "shares_within_0.3_eV_of_the_conduction_band_bottom_percent": {"In 5s": 37, "O 2p": 9, "H 1s": 3, "P 3p": 2, "In 5p": 1, "B 2p": 1, "the rest": 46}, "shares_of_the_highest_filled_state_percent": {"O 2p": 98, "the rest": 2}, "shares_of_the_lowest_empty_state_percent": {"In 5s": 34, "O 2p": 7, "H 1s": 4, "P 3p": 1, "In 5p": 1, "the rest": 52}}, "structure": {"cell": {"a": 5.342, "b": 8.405, "c": 8.461, "alpha": 87.72, "beta": 80.11, "gamma": 86.92}, "sites": [["Rb", "2i", 0.2232, 0.3288, 0.1173], ["In", "2i", 0.2192, 0.8116, 0.2055], ["H", "2i", 0.0961, 0.8771, 0.5284], ["B", "2i", 0.3912, 0.7278, 0.5632], ["P", "2i", 0.284, 0.9345, 0.8092], ["P", "2i", 0.3087, 0.4186, 0.6943], ["O", "2i", 0.0363, 0.9844, 0.7453], ["O", "2i", 0.0633, 0.3602, 0.7906], ["O", "2i", 0.2197, 0.808, 0.4628], ["O", "2i", 0.2248, 0.818, 0.9532], ["O", "2i", 0.2508, 0.5979, 0.6566], ["O", "2i", 0.3729, 0.3304, 0.5334], ["O", "2i", 0.4264, 0.075, 0.8469], ["O", "2i", 0.4617, 0.841, 0.6728], ["O", "2i", 0.4697, 0.5991, 0.2132]], "relaxed_in": "r²SCAN", "starting_structure": "a measured one from the Crystallography Open Database"}, "ground_state": {"method": "r²SCAN", "program": "our DFT code", "energy_above_hull_meV_per_atom": 0, "magnetic_order": "none"}, "notes_on_the_results": {"notes": ["The highest energy at which Rb 4p holds most of the states is −7.79 eV, with no empty range between that and the next filled states.", "The rest of the states lies in shells that aren't named, such as most elements' outer s, or in no orbital, as between the atoms. At the conduction-band bottom it is so large that the named shells are a poor description. Most metals' empty p shells aren't projected on, so their neighbours' counts and shares take in part of that weight."]}, "run_times": {"this_property": ["Our DFT code, r²SCAN single point with density of states (30 atoms, 45 k-points, 539-point k-mesh for the density of states): 87 s on 16 vCPUs (AMD EPYC)."]}}